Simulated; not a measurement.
{"formula": "Ca4RhCu3", "space_group": "Pmm2", "property": "orbital make-up of the electronic states", "method": {"name": "r²SCAN, with Löwdin's projections of the states", "program": "our DFT code", "known_error": "In our tests on 61 crystals, our DFT code and VASP agreed within 0.05 eV on a centre and 1 point on a share nine times in ten, but another choice of orbitals often changes a share by 10 to 60% of itself, and typically moves a centre by 0.1 eV, or by 0.3 for an early metal's d and 0.7 for a metal's p."}, "notes": ["Our DFT code projects the states on free atoms' orbitals, made orthogonal by Löwdin's method, and our own script averages over energy, so counts and shares are approximate.", "A shell's centre is the mean energy of the middle 80% of its filled states, over all its element's atoms, and its marks are the means around their 10% and 90% points. Its count includes its share of the bonds, so a formally empty shell has one too.", "Energies are from the Fermi level, and states are counted down to −12 eV. A shell may have gaps between its marks, so its centre is a mean and needn't be a level. Weight in a distant band can pull a mark far out, and the centre too.", "Densities of states are of both spins, and are converged to about 5%, except beside narrow peaks and in dips. Those at the Fermi level are averaged over about 0.1 eV, so beside a steep edge they take in its tail.", "The empty d shell of Ca is projected on for the shares, and not for the counts.", "The d shell of Ca is wide enough to take in part of the neighbours' states, so its weight at the Fermi level can be too high."], "caution": "Some of these results are doubtful; see the notes after them.", "values": {"filled_shells": {"Rh 4d": {"electrons_per_atom": 9.0, "centre_eV": -1.71, "lower_mark_eV": -3.2, "upper_mark_eV": -0.9}, "Cu 3d": {"electrons_per_atom": 9.9, "centre_eV": -3.0, "lower_mark_eV": -3.6, "upper_mark_eV": -2.2}}, "states_at_the_fermi_level_per_eV_per_atom": 0.52, "mean_states_per_eV_per_atom_in_ranges_from_the_fermi_level": {"−1.5 to 0 eV": 0.72, "−0.3 to 0 eV": 0.54, "0 to 0.3 eV": 0.44, "0 to 1.5 eV": 0.63}, "shares_at_the_fermi_level_percent": {"Ca 3d": 34, "Rh 4d": 13, "Cu 3d": 5, "the rest": 48}, "states_at_the_fermi_level_per_eV_per_atom_of_its_element": {"Ca 3d": 0.35, "Rh 4d": 0.52, "Cu 3d": 0.071}}, "structure": {"cell": {"a": 4.156, "b": 4.186, "c": 10.676}, "sites": [["Ca", "1a", 0, 0, 0], ["Ca", "1b", 0, 0.5, 0.2955], ["Ca", "1c", 0.5, 0, 0.5203], ["Ca", "1d", 0.5, 0.5, 0.7914], ["Rh", "1a", 0, 0, 0.714], ["Cu", "1b", 0, 0.5, 0.5893], ["Cu", "1c", 0.5, 0, 0.2072], ["Cu", "1d", 0.5, 0.5, 0.0957]], "relaxed_in": "r²SCAN", "starting_structure": "a calculated one from the Alexandria database"}, "ground_state": {"method": "r²SCAN", "program": "our DFT code", "energy_above_hull_meV_per_atom": 23, "magnetic_order": "none"}, "notes_on_the_results": {"notes": ["Within 1.5 eV of the Fermi level the density of states, per eV and atom and averaged over about 0.1 eV, is highest (1.36) at −1.15 eV. Within 1.5 eV of the Fermi level it is lowest (0.33) at −0.55 eV.", "The rest of the states lies in shells that aren't named, such as most elements' outer s, or in no orbital, as between the atoms. At the Fermi level it is so large that the named shells are a poor description. Most metals' empty p shells aren't projected on, so their neighbours' counts and shares take in part of that weight."]}, "run_times": {"this_property": ["Our DFT code, r²SCAN single point with density of states, 2 runs (8 atoms, 324 k-points, 1,536-point k-mesh for the density of states): 45 to 57 s each on 16 vCPUs (AMD EPYC).", "Of these, the runs added for the analysis of the shells (methods run: r²SCAN) used 15 vCPU-minutes.", "Of these, the runs added for the analysis of the Fermi level (methods run: r²SCAN) used 12 vCPU-minutes.", "A calculation may also rest on runs that weren't added for it."]}}